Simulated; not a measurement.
{"formula": "SrIn2", "space_group": "P6_3/mmc", "property": "Raman spectrum", "method": {"name": "harmonic modes at Γ, from force constants by perturbation theory in r²SCAN", "program": "The DFT code, with our own scripts for the modes and their symmetries", "known_error": "In our tests on 8 metals, half of 23 measured Raman lines were met within 2.1%, but three were 13 to 15% off."}, "notes": ["The lines' areas aren't calculated.", "The k-points can move a metal's low modes far: in our tests a denser mesh raised one by half in one metal, and made a large imaginary one real in another."], "caution": "Some of these results are doubtful; see the notes after them.", "structure": {"cell": {"a": 5.038, "c": 8.136}, "sites": [["Sr", "2b", 0, 0, 0.25], ["In", "4f", "1/3", "2/3", 0.0471]], "relaxed_in": "r²SCAN", "starting_structure": "a calculated one from the Materials Project"}, "values": {"lines_allowed_by_symmetry": 4, "strongest_line_cm-1": null, "strongest_line_percent_of_area": null, "strongest_line_efficiency_1e-9_per_cm_per_sr": null, "total_efficiency_1e-9_per_cm_per_sr": null, "lines": [{"frequency_cm-1": 96, "symmetry": "E2g", "kinetic_energy_and_motion": "Sr 79%, In 21%"}, {"frequency_cm-1": 104, "symmetry": "A1g", "kinetic_energy_and_motion": "In 100%"}, {"frequency_cm-1": 146, "symmetry": "E1g", "kinetic_energy_and_motion": "In 100%"}, {"frequency_cm-1": 151, "symmetry": "E2g", "kinetic_energy_and_motion": "In 79%, Sr 21%"}], "optical_modes_by_where_symmetry_allows_them": {"Raman": "A1g + E1g + 2E2g", "infrared": "A2u + E1u", "neither Raman nor infrared": "2B1g + B2u + E2u"}}, "ground_state": {"method": "r²SCAN", "program": "dft", "energy_above_hull_meV_per_atom": 0, "magnetic_order": "none"}, "notes_on_the_results": {"notes": ["In r²SCAN the crystal has no gap, so any laser would be in resonance.", "A separate calculation of its harmonic spectrum, by frozen waves, found no imaginary mode at its own wavevectors.", "The remaining notes are on the crystal's structure and ground state.", "Learned potentials relaxed some other structures of this formula and put them higher, and DFT didn't calculate them, so one may still be lower."]}, "run_times": {"this_property": ["r²SCAN DFPT Γ-point phonons with their ground state (6 atoms, 600 k-points): 2.0 min on 16 vCPUs (AMD EPYC)."]}}